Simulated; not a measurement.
{"property": "capture of carriers at a defect's level", "host": "wurtzite AlN", "formula": "AlN", "space_group": "P6_3mc", "defect": "Ge on a site of N", "symbol": "Ge_N", "level": "(0/-1)", "series": ["Capture at the levels of Ge_N in wurtzite AlN", "Capture at the (0/-1) level of Ge_N in wurtzite AlN, alone and with a neighbouring defect", "Capture at the (0/-1) level of defects on a site of N in wurtzite AlN", "Capture at the (0/-1) level of Ge on an anion's site, in several hosts"], "method": "Every value is calculated by DFT, and not measured, in our plane-wave PAW DFT code. Each is under its method's name: the screened hybrid HSE06; DD-r²SCAN, which is r²SCAN with a share of 1/ε∞ = 0.236 of unscreened exact exchange; the middle-range hybrid HISS; or plain r²SCAN, whose gap is too narrow. The cell has 160 sites, on r²SCAN's lattice, with one mean-value k-point and smooth cutoffs centred on 480 eV (HSE06 and HISS) and 510 eV (DD-r²SCAN and r²SCAN). Each charge's start came from a search of many sites, shapes and spins in r²SCAN and HSE06. HSE06 relaxed those starts. To find two states that a downhill path joins, one charge's structure is then given the other charge and relaxed. Each method relaxed both states at those spins, and followed each along the line through the minima, with closed shells kept unpolarised. Lower electronic states were searched for at both minima's structures, and not at the other points. The points take a looser SCF tolerance than the default, which moved a test's energy by under 0.2 meV. Where the carrier leaves its orbital on the defect, the difference of the two curves is extended as a straight line. Levels have Kumagai and Oba's correction (Phys. Rev. B 89, 195205), and count from that method's own band edges. The ions beyond the cell are added, as a second vibration that a point charge displaces, to the relaxation energies, Huang–Rhys factors, light, barriers and cross-sections. Cross-sections follow Alkauskas, Yan and Van de Walle (Phys. Rev. B 90, 075202), on each method's anharmonic curves. All take HSE06's electron–phonon coupling with the bands within 26 meV of the edge, uncorrected for the cell's charge, and a point charge's Sommerfeld factor at HSE06's harmonic mean mass. That analysis is by our own code. There is no spin–orbit coupling, dispersion term, vibrational entropy or narrowing of the gap by vibrations.", "lab_check": {"result": "This kind missed most of the marks that were set before it was compared with measurements. Only its levels passed. The figures are HSE06's, mostly for Si, Ge and GaN, and no gate oxide or silicon nitride was checked.", "levels": "Passed in HSE06 and DD-r²SCAN, and missed in the other two. 55 of 57 were found, and missed by 0.13 eV on average (10% of the gap), and by up to 0.67. DD-r²SCAN's missed by 0.13, HISS's by 0.18 and r²SCAN's by 0.28. Differences within a host missed by 0.14 eV, which is 90% of their mean size, though those over 0.2 eV had the right sign in 93% of pairs. The only three in oxides (Ga₂O₃ and ZnO) were all about 0.4 eV too shallow (34 to 71% of their depth). HSE06's gaps of GaN and AlN are 8% too narrow, and the other hybrids' 5 to 16% too wide. Oxides' gaps may be further off.", "relaxation_energies": "Missed. 20 were too large by 0.17 eV on average (53% of the measured mean), as an offset and not a factor, and the other hybrids' were larger still. In GaN about 0.07 eV of that comes from how the measured ones are defined. Changes within a host were good to 28%, and those over 0.1 eV had the right sign in 96% of pairs. Ten phonon energies were 37% too low, largely as they leave out the ions beyond the cell.", "light": "Missed. All 16 energies were too low, by 0.45 eV on average (17%; DD-r²SCAN's missed by 12% and HISS's by 11%) and by up to 1.3 in ZnO, though changes over 0.2 eV within a host all had the right sign. Ten widths in GaN were within 11% on average, but their order was unreliable.", "cross_sections": "Missed badly. 30 of 44 got a value. The 16 that release under three times their relaxation energy were off by a median factor of 10, and by up to 10⁵. The other 14 were off by a median factor of about 6,000, and by up to 10¹⁰ or more, nearly all too low, as were all 7 at attractive centres.", "barriers": "Missed. The cross-sections' own had a value for only 11, which missed by 0.02 eV on average, or as much as their size. Of the 16 classical barriers on the curves, 8 were under 0.1 eV, and the rest were 0.12 to 2.3 eV. So a high barrier or a small cross-section here doesn't show that the real capture is slow."}, "known_error": "A random sample, of 69 levels of 25 defects, was repeated in HSE06 in a cell about twice as large, at one k-point. In gaps over 2 eV the levels moved by 0.3% of the gap on average, the relaxation energies by 1.5% of their mean and the barriers by 5% of theirs. In narrower gaps those were 1.3%, 7% and 27%, the last mostly in a few cases. Cross-sections typically moved under twofold, but at worst by over 10⁵ (in Ge). By the later, fuller set of those repeats, about one in nine distances between the minima, and one in seven Huang–Rhys factors, moved by 10% or more. Searching 26 crossings in all coordinates changed their barriers by about 20% of their mean, and lowered 5 by over 0.1 eV. In a small cell, VASP's HSE06 repeated 172 sums of the two relaxation energies to 0.3% of their mean in the wider gaps, and to 0.5% in the narrower. In one more it ended in another electronic state, and was 55% higher. A barrier that rests on an extended curve is rough. Searching 47 defects again, with three times the random moves, found a state that was over 0.1 eV lower at 5 of their 154 stable charges (3%), all in oxides.", "definitions": "Q is the mass-weighted distance along the straight line from the higher charge's minimum (x = 0) to the lower's (x = 1). A charge's relaxation energy is its energy at the other's structure above its own minimum. Its phonon energy is from the cell's curvature along Q about that minimum, and its Huang–Rhys factor counts the phonons in its relaxation. A barrier on the curves is the least classical energy at which the two states meet, with the carrier at its band's edge. Tunnelling or a crossing off the line can make a real activation energy far lower, and a repulsive centre's field adds to it. Marcus's is (released − λ)²/4λ, for the mean relaxation energy λ, where the two are within twofold. A capture is inverted if it releases more than the final charge's relaxation energy. Light's energies are vertical ones, between the level and that band's edge. They're given where they lie in the gap and both charges keep the carrier on the defect, and don't show that it glows. A width is at half height, for a Gaussian. It takes one vibration along the line for all those in the cell, and so is narrower than they would give wherever soft and stiff ones both take part. A cross-section is for direct capture by many phonons alone, into one final structure, and is the coefficient over √(3kT/m), with the density-of-states mass. It leaves out capture through excited or hydrogen-like states, other vibrations, Auger capture and light, so a real one can be far larger. The carrier is taken to be in its band, though many oxides trap holes by themselves. A host's atom between the sites, with an empty site beside it, has sometimes just swung aside by about 1 Å, with its bonds whole. A small v is a vacancy.", "band_gap_eV": {"HSE06": 5.59, "DD-r²SCAN": 6.65, "HISS": 6.62, "r²SCAN": 4.91}, "level_above_valence_band_eV": {"HSE06": 2.95, "DD-r²SCAN": 3.47, "HISS": 3.41, "r²SCAN": 2.44}, "distance_between_the_minima_u½Å": {"HSE06": 1.57, "DD-r²SCAN": 1.57, "HISS": 1.53, "r²SCAN": 1.57}, "longest_move_of_an_atom_Å": {"HSE06": 0.13, "DD-r²SCAN": 0.13, "HISS": 0.12, "r²SCAN": 0.13}, "part_of_each_relaxation_energy_from_ions_beyond_the_cell_eV": 0.2, "states": [{"charge": 0, "net_spin_μB": 1, "structure_in_HSE06": "One Ge lies on a 4-fold site of N, with 4 Al at 2.24 to 2.28 Å.", "relaxation_energy_eV": {"HSE06": 0.7, "DD-r²SCAN": 0.73, "HISS": 0.75, "r²SCAN": 0.67}, "phonon_energy_meV": {"HSE06": 41, "DD-r²SCAN": 42, "HISS": 44, "r²SCAN": 40}, "Huang_Rhys_factor": {"HSE06": 14.0, "DD-r²SCAN": 14.0, "HISS": 14.0, "r²SCAN": 14.0}}, {"charge": -1, "net_spin_μB": 0, "structure_in_HSE06": "One Ge lies on a 4-fold site of N, with 4 Al at 2.20 to 2.24 Å.", "relaxation_energy_eV": {"HSE06": 0.71, "DD-r²SCAN": 0.74, "HISS": 0.76, "r²SCAN": 0.7}, "phonon_energy_meV": {"HSE06": 42, "DD-r²SCAN": 43, "HISS": 45, "r²SCAN": 41}, "Huang_Rhys_factor": {"HSE06": 14.0, "DD-r²SCAN": 14.0, "HISS": 14.0, "r²SCAN": 14.0}}], "electron_capture": {"reaction": "Ge_N(0) + e⁻ → Ge_N(-1)", "centre": "neutral", "energy_released_eV": {"HSE06": 2.64, "DD-r²SCAN": 3.18, "HISS": 3.2, "r²SCAN": 2.46}, "Marcus's_barrier_eV": {"HSE06": 1.33, "DD-r²SCAN": 2.03, "HISS": 1.99, "r²SCAN": 1.15}, "emitted_light_eV": {"HSE06": 1.93, "DD-r²SCAN": 2.43, "HISS": 2.44, "r²SCAN": 1.77}, "its_width_at_0_K_eV": {"HSE06": 0.49, "DD-r²SCAN": 0.5, "HISS": 0.51, "r²SCAN": 0.49}, "absorbed_light_that_frees_the_carrier_eV": {"HSE06": 3.34, "DD-r²SCAN": 3.9, "HISS": 3.95, "r²SCAN": 3.14}, "doubts_on_the_cross_section": "In HSE06 the capture releases over three times its relaxation energy, where one vibration gives far too little, and other routes usually take over. The coupling along the line is very weak, as it is where symmetry forbids it, so other vibrations, or a band just past the edge, may carry the capture.", "direct_multiphonon_cross_section_at_300_K_cm²": {"HSE06": "under 1e-24", "DD-r²SCAN": "under 1e-24", "HISS": "under 1e-24", "r²SCAN": "under 1e-24"}, "in_HSE06": {"coupling_eV_per_u½Å": 0.0003, "coupling_taken_at": "Ge_N(-1)", "Sommerfeld_factor_at_300_K": 1.0}}, "hole_capture": {"reaction": "Ge_N(-1) + h⁺ → Ge_N(0)", "centre": "attractive", "energy_released_eV": {"HSE06": 2.95, "DD-r²SCAN": 3.47, "HISS": 3.41, "r²SCAN": 2.44}, "barrier_rests_on_an_extended_curve_in": "HSE06, DD-r²SCAN, HISS and r²SCAN", "barrier_on_the_curves_eV": {"DD-r²SCAN": "over 2.5"}, "Marcus's_barrier_eV": {"HSE06": 1.79, "DD-r²SCAN": "over 2.5", "HISS": 2.34, "r²SCAN": 1.13}, "emitted_light_eV": {"HSE06": 2.26, "DD-r²SCAN": 2.75, "HISS": 2.67, "r²SCAN": 1.77}, "its_width_at_0_K_eV": {"HSE06": 0.48, "DD-r²SCAN": 0.49, "HISS": 0.51, "r²SCAN": 0.47}, "absorbed_light_that_frees_the_carrier_eV": {"HSE06": 3.67, "DD-r²SCAN": 4.22, "HISS": 4.18, "r²SCAN": 3.14}, "doubts_on_the_cross_section": "In HSE06 the capture releases over three times its relaxation energy, where one vibration gives far too little, and other routes usually take over. An attractive centre often captures much faster through its hydrogen-like states.", "direct_multiphonon_cross_section_at_300_K_cm²": {"HSE06": "under 1e-24", "DD-r²SCAN": "under 1e-24", "HISS": "under 1e-24", "r²SCAN": 3.1e-23}, "in_HSE06": {"coupling_eV_per_u½Å": 0.005, "coupling_taken_at": "Ge_N(0)", "Sommerfeld_factor_at_300_K": 16.0}}, "agreement_between_methods": {"the_level_lies": {"in the gap's upper half": "HSE06, DD-r²SCAN and HISS", "in the gap's lower half": "r²SCAN"}, "the_lower_barrier_on_the_curves_is": {"the electron's": "HSE06, DD-r²SCAN, HISS and r²SCAN"}, "the_electron's_capture_is": {"inverted": "HSE06, DD-r²SCAN, HISS and r²SCAN"}, "the_hole's_capture_is": {"inverted": "HSE06, DD-r²SCAN, HISS and r²SCAN"}, "range_of_λ_among_the_hybrids_as_percent_of_its_mean": 7}, "atoms_in_HSE06": {"orbital_that_takes_the_carrier": "By Löwdin's projections at x = 0.5 and one k-point, which can make like atoms differ, it has 50% on Ge1 (mostly p), 9% on Al4 (mostly p), 8% on Al3 (mostly p), 6% on N1 (mostly p) and 6% on N2 (mostly p), and 3% on the half of the atoms that is furthest from the defect.", "bonds_and_near_distances_that_change_most_Å_from_0_to_-1": ["Al5–Ge1 3.104 → 2.924", "Al4–Ge1 2.281 → 2.202", "Al3–Ge1 2.276 → 2.203", "Al5–N3 1.944 → 1.998", "Al6–N1 1.882 → 1.840", "N2–Al7 1.882 → 1.840"], "columns": "atom | place at x = 0, in Å from the defect's middle | move to x = 1, in Å | moments at x = 0 and 1, in μB | Bader charges likewise", "nearest_atoms": ["Ge1 | 0.00 0.00 0.00 | 0.00 0.04 0.10 | 0.42 0.00 | -2.17 -2.76", "Al1 | -0.02 -2.08 0.83 | 0.02 0.04 -0.02 | 0.03 0.00 | 2.40 2.40", "Al2 | 0.02 0.04 -2.26 | -0.02 0.01 0.12 | 0.02 0.00 | 2.43 2.41", "Al3 | 1.77 1.16 0.83 | 0.03 -0.07 -0.02 | 0.10 0.00 | 2.40 2.40", "Al4 | -1.78 1.14 0.86 | -0.02 -0.05 -0.05 | 0.10 0.00 | 2.40 2.40", "Al5 | -0.01 0.04 3.10 | 0.00 0.01 -0.08 | 0.01 0.00 | 2.48 2.48", "N1 | 3.13 0.08 0.11 | 0.08 -0.01 0.00 | 0.07 0.00 | -2.46 -2.50", "N2 | -3.14 0.08 0.11 | -0.08 0.00 -0.01 | 0.07 0.00 | -2.46 -2.50", "Al6 | 4.69 0.95 0.69 | 0.02 0.01 0.01 | 0.01 0.00 | 2.48 2.48", "Al7 | -4.70 0.95 0.69 | -0.02 0.01 0.00 | 0.01 0.00 | 2.48 2.48"]}, "curves_in_HSE06": {"columns": "x | Q in u½Å | the cell's energy in eV above its own minimum, of Ge_N(0) | of Ge_N(-1). Brackets mark a point that the curve leaves out, as one charge's electrons are changing their state there or before it, and a dash one that wasn't obtained.", "points": ["-2.30 | -3.63 | 2.594 | 5.262", "-1.68 | -2.65 | 1.396 | 3.550", "-1.10 | -1.73 | 0.598 | 2.210", "-0.53 | -0.83 | 0.140 | 1.191", "0.00 | 0.00 | 0.000 | 0.514", "0.25 | 0.39 | 0.031 | 0.290", "0.50 | 0.79 | 0.124 | 0.130", "0.75 | 1.18 | 0.280 | 0.033", "1.00 | 1.57 | 0.495 | 0.000", "1.52 | 2.39 | (1.012) | 0.141", "2.07 | 3.26 | – | 0.601", "2.64 | 4.15 | – | 1.400", "3.23 | 5.08 | – | 2.600"]}, "host_crystal": {"primitive_cell_Å": ["3.1071 0.0000 0.0000", "-1.5536 2.6908 0.0000", "0.0000 0.0000 4.9789"], "supercell_matrix": [[-4, 0, 0], [1, -2, 2], [2, 5, 0]], "nearest_image_Å": 12.4, "means_over_directions_in_r²SCAN": {"optical_permittivity": 4.24, "static_permittivity": 8.23, "mean_longitudinal_optical_phonon_meV": 113}, "masses_of_one_band_and_valley_in_HSE06": {"electron": {"density_of_states": 0.3, "harmonic_mean": 0.3}, "hole": {"density_of_states": 1.6, "harmonic_mean": 0.64}}}, "run_times": ["HSE06 relaxation and search for lower electronic states in our DFT code, 3 runs (160 atoms): 14 to 25 s each on one H100.", "HSE06 in our DFT code: both charges' relaxations, the points of both curves, and the searches for lower electronic states (160 atoms): 115 s on one H100.", "HSE06 relaxation of the perfect supercell, and band edges in the primitive cell, in our DFT code (160 atoms): 16 s on one H200.", "HSE06 electron–phonon couplings with the band edges in our DFT code (160 atoms): 88 s on one H100.", "DD-r²SCAN in our DFT code: both charges' relaxations, the points of both curves, and the searches for lower electronic states (160 atoms): 159 s on one H100.", "DD-r²SCAN relaxation of the perfect supercell, and band edges in the primitive cell, in our DFT code (160 atoms): 17 s on one H200.", "HISS in our DFT code: both charges' relaxations, the points of both curves, and the searches for lower electronic states (160 atoms): 171 s on one H100.", "HISS relaxation of the perfect supercell, and band edges in the primitive cell, in our DFT code (160 atoms): 34 s on one H200.", "r²SCAN in our DFT code: both charges' relaxations, the points of both curves, and the searches for lower electronic states (160 atoms): 620 s on 32 vCPUs (Intel Xeon).", "r²SCAN relaxation of the perfect supercell, and band edges in the primitive cell, in our DFT code (160 atoms): 12 s on one H200."]}